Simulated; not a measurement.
{"material": "Cmcm YGe₃(001) on Cmcm Fe₃Al₂Si₄(001)", "family": "joints between two conductors", "design": {"substrate": "Fe3Al2Si4", "film": "YGe3", "fit": 1}, "method": "One abrupt interface between two stoichiometric slabs in vacuum, at 0 K, with the film strained to the substrate. Indices are on the axes of each space group's standard setting. Each crystal was relaxed beforehand in r²SCAN+rVV10 in VASP. The learned potential PET-MAD ranked its faces and endings, and with D3 chose the arrangement, and but for magnetic metals and some other magnets set the film's thinning and inner displacements and each slab's far face, which DFT holds as they are. r²SCAN+rVV10 in our DFT code (PAW, 480 eV, dipole correction) relaxed up to 6 Å on each side of the interface, and the same atoms of each slab alone, for up to three pairs of endings. The values are those of the pair with the highest work of separation less the cost of its two cuts, which is the potential's less what the bare slabs gain in DFT.", "check_against_measurements": {"summary": "The works were compared with published values for 30 pairs. The 6 pairs of solid elements, whose values rest on estimated surface energies, were 0.27 J/m² off (root mean square), but the 24 of a metal on a carbide, nitride or boride, mostly measured as liquid drops and then raised by 28% (the median by which the solid metals' calculated surface energies exceed their liquids' measured surface tensions), were 1.3 J/m² too high on average, and their differences hardly beat predicting none (1.15 against 1.26 J/m²). The work functions of 41 faces, nearly all of elements, were 0.31 eV off, and 0.11 eV too low on average. Works between other compounds, and the distance, are unchecked. About a fifth of the library was added after this comparison: most of its magnets, ordered alloys and semimetals, every crystal of over 24 atoms, and those with Pr, Nd or a noble gas.", "properties": {"work of separation": {"bar": "missed, with an error in a change of 1.18 J/m², against a bar of 0.45 and 1.44 for predicting no change", "least_change_taken_as_resolved": "1.45 J/m²"}, "contact potential": {"bar": "missed, with an error in a change of 0.41 eV, against a bar of 0.30 and 0.82 for predicting no change", "least_change_taken_as_resolved": "0.45 eV"}}}, "warnings": ["Nothing tests how far the two crystals would react in time, or whether this interface could be grown. Other faces, endings or oxygen contents can give very different values."], "caution": "Some of these results are doubtful; see the notes after them.", "substrate": {"formula": "Fe3Al2Si4", "space_group": "Cmcm", "lattice_lengths_A": [3.621, 12.104, 9.961], "face": "(001)", "cells_in_the_ending": 1, "outer_planes_before_relaxing": "FeAl, FeSi₂ at 1.4 Å, FeAl at 2.7 Å", "on_the_relaxed_bare_face": "each element's outermost atom lies at a depth of 0.0 Å for Al, 0.3 Å for Fe and 1.1 Å for Si", "bare_work_function_eV": 4.02}, "film": {"formula": "YGe3", "space_group": "Cmcm", "lattice_lengths_A": [3.998, 21.045, 3.886], "face": "(001)", "cells_in_the_ending": 1, "outer_planes_before_relaxing": "YGe₃, YGe₃ at 1.9 Å", "on_the_relaxed_bare_face": "each element's outermost atom lies at a depth of 0.0 Å for Ge and 0.1 Å for Y", "note": "The lattice lengths are the unstrained crystal's, and the bare levels the strained film's.", "bare_work_function_eV": 4.14}, "fit": "2 cells of YGe₃(001) on 4 of Fe₃Al₂Si₄(001), with [100] along [310], in 87.6 Å² and 156 atoms; the film is strained by +4.5% and −0.3% in the plane and −1.0% along its normal", "values": {"work_of_separation_J_per_m2": 2.93, "shortest_distance_across_A": 2.31, "contact_potential_eV": 0.12}, "standard_errors": {}, "definitions": {"work_of_separation_J_per_m2": "The energy to part the interface into two relaxed slabs, with the film still strained.", "shortest_distance_across_A": "The shortest distance between an atom of the substrate and one of the film.", "contact_potential_eV": "The film's work function less the substrate's, on the bare faces that join."}, "search": ["the learned potential PET-MAD, with D3's dispersion, relaxed 48 placings of 3 pairs of endings, and has a work of separation of 3.19 J/m² for this one", "Fe₃Al₂Si₄ ends, before relaxing and in one cell of its face, in FeAl, FeSi₂ at 1.4 Å, FeAl at 2.7 Å", "YGe₃ ends, before relaxing and in one cell of its face, in YGe₃, YGe₃ at 1.9 Å"], "other_endings": ["in the same DFT with Fe₃Al₂Si₄ ending in Si, FeAl at 1.0 Å, FeSi₂ at 2.4 Å (the cut goes through a plane of Si₂, and leaves it partly filled, with Si), which ranks 0.75 J/m² behind: contact potential −1.09 eV and work of separation 2.25 J/m², with a bare work function of 5.23 eV for Fe₃Al₂Si₄ and Ge–Si nearest across (its joined cell's furthest atom, of Ge, moved 1.74 Å; less sure, for a rearranged joined cell and the start of a reaction or of mixing)", "in the same DFT with Fe₃Al₂Si₄ ending in Si₂, FeAl at 1.3 Å, FeSi₂ at 2.6 Å, which ranks 0.93 J/m² behind: contact potential −0.48 eV and work of separation 2.00 J/m², with a bare work function of 4.62 eV for Fe₃Al₂Si₄ and Ge–Si nearest across (its joined cell's furthest atom, of Ge, moved 0.76 Å)"], "bonding": "shortest distance across 2.31 Å (Ge–Fe, the film's atom first); contacts within 1.17 times their covalent radii and 0.7 Å of both atoms' shortest: Ge–Fe 13.7 per nm² at 2.31–2.74 Å, Ge–Al 8.0 per nm² at 2.58–2.80 Å, Ge–Si 1.1 per nm² at 2.70 Å, Y–Fe 3.4 per nm² at 2.76–3.22 Å, Y–Al 4.6 per nm² at 2.87–3.17 Å, Y–Si 3.4 per nm² at 3.16–3.44 Å", "structure": {"cell_A": [[5.431, 6.052, 0.0], [-9.052, 6.052, 0.0], [0.0, 0.0, 38.4]], "symbols": "Si Si Al Fe Fe Si Si Fe Al Si Si Al Fe Fe Si Si Fe Al Si Si Al Fe Fe Si Si Fe Al Si Si Al Fe Fe Si Si Fe Al Si Si Al Fe Fe Si Si Fe Al Si Si Al Fe Fe Si Si Fe Al Si Si Al Fe Fe Si Si Fe Al Si Si Al Fe Fe Si Si Fe Al Si Si Al Fe Fe Si Si Fe Al Si Si Al Fe Fe Si Si Fe Al Si Si Al Fe Fe Si Si Fe Al Si Si Al Fe Fe Si Si Fe Al Y Ge Ge Ge Y Ge Ge Ge Y Ge Ge Ge Y Ge Ge Ge Y Ge Ge Ge Y Ge Ge Ge Y Ge Ge Ge Y Ge Ge Ge Y Ge Ge Ge Y Ge Ge Ge Y Ge Ge Ge Y Ge Ge Ge", "substrate_atoms": 108, "positions_from_the_learned_potential_A": [[-3.62, 10.26, 6.65], [-1.81, 8.29, 6.66], [-3.62, 6.69, 7.5], [-1.81, 10.27, 7.86], [-1.81, 7.81, 9.05], [-3.62, 9.13, 9.06], [-3.62, 11.53, 9.02], [-1.81, 10.28, 10.28], [-3.62, 6.73, 10.42], [-1.81, 8.22, 11.4], [-3.62, 9.92, 11.65], [-7.24, 5.36, 12.61], [-3.62, 7.86, 12.77], [-3.62, 10.32, 14.01], [-1.81, 8.97, 14.01], [-1.81, 6.61, 14.01], [-3.62, 7.84, 15.24], [-7.24, 5.33, 15.39], [-3.63, 9.91, 16.33], [-1.79, 8.22, 16.61], [-3.6, 6.75, 17.62], [-1.83, 10.27, 17.67], [-1.76, 7.84, 18.97], [-3.61, 9.06, 19.04], [-3.56, 11.46, 18.76], [-1.73, 10.28, 20.1], [-3.67, 6.65, 20.49], [-5.43, 4.21, 6.65], [1.81, 8.29, 6.66], [-0.0, 6.69, 7.5], [-3.62, 4.21, 7.86], [1.81, 7.81, 9.05], [-0.0, 9.13, 9.06], [-5.43, 5.48, 9.02], [-3.62, 4.23, 10.28], [-0.0, 6.73, 10.42], [1.81, 8.22, 11.4], [-5.43, 3.86, 11.65], [-3.62, 5.36, 12.61], [-0.0, 7.86, 12.77], [-5.43, 4.27, 14.01], [-3.62, 2.92, 14.01], [1.81, 6.61, 14.01], [0.02, 7.86, 15.24], [-3.62, 5.37, 15.42], [-5.42, 3.86, 16.36], [1.8, 8.25, 16.66], [0.0, 6.72, 17.58], [-3.64, 4.25, 17.85], [1.81, 7.78, 18.95], [0.08, 9.21, 19.06], [-5.54, 5.49, 18.74], [-3.03, 4.17, 20.59], [0.0, 6.79, 20.4], [1.81, 4.21, 6.65], [-5.43, 8.29, 6.66], [-7.24, 6.69, 7.5], [3.62, 4.21, 7.86], [-5.43, 7.81, 9.05], [1.81, 3.07, 9.06], [1.81, 5.48, 9.02], [3.62, 4.23, 10.28], [-7.24, 6.73, 10.42], [-5.43, 8.22, 11.4], [1.81, 3.86, 11.65], [3.62, 5.36, 12.61], [-7.24, 7.86, 12.77], [1.81, 4.27, 14.01], [-5.43, 8.97, 14.01], [-5.43, 6.61, 14.01], [-7.24, 7.85, 15.22], [3.61, 5.34, 15.38], [1.81, 3.86, 16.35], [-5.42, 8.23, 16.62], [-7.26, 6.79, 17.5], [3.62, 4.23, 17.69], [-5.47, 7.78, 18.93], [1.76, 3.09, 19.53], [1.78, 5.39, 18.92], [-5.28, 10.21, 20.07], [-7.28, 6.59, 20.41], [-1.81, 4.21, 6.65], [-0.0, 2.24, 6.66], [3.62, 6.69, 7.5], [-0.0, 4.21, 7.86], [-0.0, 1.76, 9.05], [-1.81, 3.07, 9.06], [-1.81, 5.48, 9.02], [-0.0, 4.23, 10.28], [3.62, 6.73, 10.42], [0.0, 2.17, 11.4], [-1.81, 3.86, 11.65], [0.0, 5.36, 12.61], [-1.81, 1.81, 12.77], [-1.81, 4.27, 14.01], [-0.0, 2.92, 14.01], [-0.0, 0.56, 14.01], [-1.83, 1.82, 15.24], [0.0, 5.35, 15.41], [-1.82, 3.88, 16.38], [-0.0, 2.19, 16.6], [3.61, 6.73, 17.5], [0.0, 4.23, 17.66], [0.07, 1.71, 18.9], [-1.74, 3.03, 19.03], [-1.82, 5.48, 18.96], [-0.09, 4.31, 20.06], [3.7, 6.6, 20.13], [-3.12, 4.34, 31.54], [-0.15, 4.35, 31.75], [-3.42, 7.35, 31.45], [-5.04, 9.15, 31.32], [2.13, 4.93, 29.81], [-1.05, 5.18, 29.61], [-6.61, 7.88, 29.64], [-4.99, 5.95, 29.75], [-3.2, 4.41, 27.7], [0.05, 4.07, 27.7], [-3.45, 7.57, 27.54], [-5.33, 9.21, 27.65], [2.17, 4.94, 25.79], [-1.15, 5.29, 25.82], [-6.53, 7.89, 25.69], [-4.96, 5.96, 25.77], [-3.21, 4.39, 23.8], [-0.0, 4.2, 23.98], [-3.56, 7.5, 23.24], [-5.21, 9.27, 23.93], [2.06, 4.96, 22.04], [-1.18, 5.09, 21.93], [-5.7, 8.28, 21.51], [-5.27, 4.48, 21.5], [-0.41, 7.36, 31.54], [2.56, 7.37, 31.75], [-6.14, 4.32, 31.45], [-7.76, 6.12, 31.32], [-0.58, 1.91, 29.81], [1.66, 8.2, 29.61], [-3.89, 10.91, 29.64], [-2.27, 8.98, 29.75], [-0.48, 7.43, 27.7], [2.76, 7.09, 27.7], [-6.17, 4.55, 27.54], [-8.04, 6.19, 27.65], [-0.52, 1.87, 25.79], [1.64, 8.27, 25.77], [-3.86, 10.88, 25.65], [-2.12, 9.08, 25.79], [-0.4, 7.38, 23.8], [2.84, 7.18, 23.84], [-6.18, 4.54, 23.96], [-8.15, 6.03, 23.66], [-0.37, 2.21, 22.03], [1.94, 8.08, 21.6], [-3.6, 10.77, 21.64], [-1.82, 8.39, 21.47]], "relaxed_positions_A": [[-3.62, 10.26, 6.65], [-1.81, 8.29, 6.66], [-3.62, 6.69, 7.5], [-1.81, 10.27, 7.86], [-1.81, 7.81, 9.05], [-3.62, 9.13, 9.06], [-3.62, 11.53, 9.02], [-1.81, 10.28, 10.28], [-3.62, 6.73, 10.42], [-1.81, 8.22, 11.4], [-3.62, 9.92, 11.65], [-7.24, 5.36, 12.61], [-3.62, 7.86, 12.77], [-3.62, 10.32, 14.01], [-1.81, 8.97, 14.01], [-1.81, 6.61, 14.01], [-3.61, 7.85, 15.24], [-7.24, 5.35, 15.4], [-3.63, 9.91, 16.35], [-1.79, 8.23, 16.64], [-3.59, 6.75, 17.65], [-1.83, 10.28, 17.71], [-1.76, 7.85, 19.0], [-3.61, 9.1, 18.99], [-3.55, 11.5, 18.87], [-1.76, 10.32, 20.13], [-3.64, 6.68, 20.52], [-5.43, 4.21, 6.65], [1.81, 8.29, 6.66], [-0.0, 6.69, 7.5], [-3.62, 4.21, 7.86], [1.81, 7.81, 9.05], [0.0, 9.13, 9.06], [-5.43, 5.48, 9.02], [-3.62, 4.23, 10.28], [-0.0, 6.73, 10.42], [1.81, 8.22, 11.4], [-5.43, 3.86, 11.65], [-3.62, 5.36, 12.61], [0.0, 7.86, 12.77], [-5.43, 4.27, 14.01], [-3.62, 2.92, 14.01], [1.81, 6.61, 14.01], [0.01, 7.88, 15.24], [-3.62, 5.37, 15.43], [-5.43, 3.86, 16.37], [1.8, 8.25, 16.67], [-0.0, 6.72, 17.59], [-3.64, 4.26, 17.85], [1.77, 7.79, 18.93], [0.07, 9.26, 19.09], [-5.52, 5.52, 18.81], [-3.1, 4.17, 20.56], [0.01, 6.78, 20.46], [1.81, 4.21, 6.65], [-5.43, 8.29, 6.66], [-7.24, 6.69, 7.5], [3.62, 4.21, 7.86], [-5.43, 7.81, 9.05], [1.81, 3.07, 9.06], [1.81, 5.48, 9.02], [3.62, 4.23, 10.28], [-7.24, 6.73, 10.42], [-5.43, 8.22, 11.4], [1.81, 3.86, 11.65], [3.62, 5.36, 12.61], [-7.24, 7.86, 12.77], [1.81, 4.27, 14.01], [-5.43, 8.97, 14.01], [-5.43, 6.61, 14.01], [-7.24, 7.85, 15.22], [3.61, 5.35, 15.39], [1.81, 3.84, 16.36], [-5.42, 8.23, 16.65], [-7.26, 6.79, 17.55], [3.61, 4.23, 17.71], [-5.47, 7.8, 18.98], [1.76, 3.13, 19.53], [1.79, 5.44, 18.97], [-5.28, 10.24, 20.1], [-7.28, 6.62, 20.51], [-1.81, 4.21, 6.65], [-0.0, 2.24, 6.66], [3.62, 6.69, 7.5], [-0.0, 4.21, 7.86], [-0.0, 1.76, 9.05], [-1.81, 3.07, 9.06], [-1.81, 5.48, 9.02], [-0.0, 4.23, 10.28], [3.62, 6.73, 10.42], [0.0, 2.17, 11.4], [-1.81, 3.86, 11.65], [0.0, 5.36, 12.61], [-1.81, 1.81, 12.77], [-1.81, 4.27, 14.01], [0.0, 2.92, 14.01], [0.0, 0.56, 14.01], [-1.82, 1.83, 15.24], [0.0, 5.35, 15.41], [-1.81, 3.87, 16.4], [0.0, 2.2, 16.64], [3.61, 6.74, 17.54], [0.02, 4.23, 17.7], [0.07, 1.74, 18.96], [-1.77, 3.03, 19.04], [-1.81, 5.48, 18.99], [-0.12, 4.31, 20.09], [3.67, 6.63, 20.17], [-3.14, 4.37, 31.61], [-0.17, 4.38, 31.83], [-3.44, 7.38, 31.52], [-5.06, 9.18, 31.39], [2.12, 4.96, 29.88], [-1.06, 5.21, 29.68], [-6.62, 7.91, 29.71], [-5.0, 5.98, 29.82], [-3.21, 4.44, 27.77], [0.03, 4.1, 27.77], [-3.47, 7.6, 27.62], [-5.34, 9.25, 27.72], [2.16, 4.96, 25.87], [-1.16, 5.29, 25.9], [-6.52, 7.89, 25.79], [-4.94, 5.98, 25.84], [-3.26, 4.42, 23.85], [-0.03, 4.24, 24.04], [-3.55, 7.54, 23.26], [-5.24, 9.31, 23.96], [2.04, 5.0, 22.09], [-1.22, 5.09, 21.97], [-5.65, 8.36, 21.51], [-5.28, 4.52, 21.56], [-0.42, 7.39, 31.61], [2.55, 7.4, 31.83], [-6.15, 4.35, 31.52], [-7.77, 6.15, 31.39], [-0.59, 1.94, 29.88], [1.65, 8.23, 29.68], [-3.91, 10.94, 29.71], [-2.28, 9.01, 29.82], [-0.49, 7.46, 27.77], [2.75, 7.12, 27.77], [-6.18, 4.58, 27.62], [-8.06, 6.22, 27.72], [-0.53, 1.88, 25.86], [1.59, 8.31, 25.86], [-3.88, 10.89, 25.76], [-2.12, 9.12, 25.83], [-0.43, 7.41, 23.86], [2.78, 7.26, 23.94], [-6.19, 4.59, 24.03], [-8.18, 6.06, 23.67], [-0.41, 2.23, 22.1], [1.97, 8.06, 21.65], [-3.62, 10.73, 21.72], [-1.8, 8.45, 21.51]], "largest_force_eV_per_A": 0.041}, "notes_on_the_results": {"warnings": ["The joined cell has rearranged, moving an atom of Ge in YGe₃ by 1.7 Å, and another search could end elsewhere."]}, "run_times": ["structure search with the learned potential PET-MAD and D3 (156 atoms): 630 s on 16 vCPUs (AMD EPYC).", "r²SCAN+rVV10 relaxation of a slab in our DFT code, 7 runs (48 to 156 atoms): 53 to 384 s each on 16 vCPUs (AMD EPYC, Intel Xeon).", "r²SCAN+rVV10 single point of a slab in our DFT code, 7 runs (48 to 156 atoms): 46 to 422 s each on 16 vCPUs (AMD EPYC, Intel Xeon)."]}